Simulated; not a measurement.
{"series": "Liners between two crystals of TaSi2(0001)", "what_changes": "the liner, which is one sheet, a film of about 1 nm, or a few such films", "about": "These values are gathered from the members' own records, and the series may have further members that aren't given here. A pair of members is compared in the methods that have both. The methods disagree on it if two put it in opposite orders, each by more than any stated margin, and it's otherwise too close to tell if one is within that margin. Signs are counted likewise. A percentage is null where the mean size is within the margin. Agreement between methods doesn't show that they're right.", "quantities": [{"quantity": "the specific resistance at 300 K, in fΩ m²", "methods_and_checks": ["Landauer transmission at zero bias between perfect leads, by plane-wave DFT, with every method on one structure. The value is 1/G − (1/G₁ + 1/G₂)/2, where G₁ and G₂ are the ballistic conductances of the two leads alone. This method missed its lab check. On sharp joins of 27 pairs of elemental metals, the main method differed from the resistances measured in cold, mostly sputtered multilayers by a factor of 1.8 on average, with 16 too high, and several off by over threefold. A magnet counted by a quarter of the sum of its two spins' resistances. Without the 4 pairs that mix most in those samples the mean factor was 1.6. Where two pairs' measurements differ by over 75%, it ordered them rightly 83% of the time. Through a layer of h-BN it was many orders of magnitude under the one measurement, whose transferred sheet may not have been in clean contact. We found no usable measurement for a conducting liner, a residue or a compound's join."], "members": [{"member": "4 atomic planes of Ru(0001)", "note": "1:3:1 cells of TaSi2:Ru:TaSi2, with their closest rows 0° apart and strains of up to 1.3%. At both faces the first plane of TaSi2 has slid off its crystal's sites, as in a stacking fault.", "r²SCAN": 4.76, "PBEsol": 4.67, "LAK": 4.91, "PBEsol+SOC": 4.83}, {"member": "7 atomic planes of N-terminated TiN(111)", "note": "3:7:3 cells of TaSi2:TiN:TaSi2, with their closest rows of metal or Si atoms 17° apart and strains of up to 3.0%.", "r²SCAN": 6.2, "PBEsol": 5.73, "LAK": 6.5, "PBEsol+SOC": 5.82}, {"member": "7 atomic planes of Ta-terminated rock-salt TaN(111)", "note": "3:7:3 cells of TaSi2:TaN:TaSi2, with their closest rows of metal or Si atoms 17° apart and strains of up to 0.4%. Other forms, in r²SCAN: 4.28 (0.04 J/m² higher). These values are for the TaN's ideal Ta face. The lowest form that we found with N moved out from beneath such a face (1 N at the lower face and 1 N at the upper face, where each plane has 7 sites) is 0.32 J/m² lower in r²SCAN (3% of the two interfaces' summed works). Its resistance in fΩ m² is 6.42 in r²SCAN, 6.11 in PBEsol and 6.62 in LAK.", "r²SCAN": 4.82, "PBEsol": 4.7, "LAK": 4.77, "PBEsol+SOC": 4.79}], "agreement": {"margin": 0.02, "all methods": {"on_each_member's_sign": {"agree": 3, "disagree": 0}, "on_each_pair's_order": {"agree": 2, "disagree": 1}}, "PBEsol against r²SCAN": {"on_each_member's_sign": {"agree": 3, "disagree": 0}, "on_each_pair's_order": {"agree": 3, "disagree": 0}, "mean_difference": -0.227, "mean_absolute_difference_as_percent_of_the_mean_size": 4.3, "mean_absolute_difference_in_changes_between_members_as_percent_of_their_mean_size": 26.4}, "LAK against r²SCAN": {"on_each_member's_sign": {"agree": 3, "disagree": 0}, "on_each_pair's_order": {"agree": 2, "disagree": 1}, "mean_difference": 0.133, "mean_absolute_difference_as_percent_of_the_mean_size": 3.2, "mean_absolute_difference_in_changes_between_members_as_percent_of_their_mean_size": 24.3}, "PBEsol+SOC against r²SCAN": {"on_each_member's_sign": {"agree": 3, "disagree": 0}, "on_each_pair's_order": {"agree": 2, "disagree": 1}, "mean_difference": -0.113, "mean_absolute_difference_as_percent_of_the_mean_size": 3.0, "mean_absolute_difference_in_changes_between_members_as_percent_of_their_mean_size": 31.2}}}, {"quantity": "the work of adhesion (the least, where several interfaces were parted), in J/m²", "methods_and_checks": ["Plane-wave DFT, at 0 K, with the other methods as single points. Works of adhesion missed our lab check, on 12 similar pairs, nearly all with Cu. Clean cells at 0 K differed from the measurements, most of which were made hot, by 99% of their size on average (10 too high)."], "members": [{"member": "4 atomic planes of Ru(0001)", "note": "1:3:1 cells of TaSi2:Ru:TaSi2, with their closest rows 0° apart and strains of up to 1.3%. At both faces the first plane of TaSi2 has slid off its crystal's sites, as in a stacking fault.", "r²SCAN": 5.15, "PBEsol": 5.39, "RPBE": 4.41}, {"member": "7 atomic planes of N-terminated TiN(111)", "note": "3:7:3 cells of TaSi2:TiN:TaSi2, with their closest rows of metal or Si atoms 17° apart and strains of up to 3.0%.", "r²SCAN": 2.74, "PBEsol": 3.4, "RPBE": 2.13}, {"member": "7 atomic planes of Ta-terminated rock-salt TaN(111)", "note": "3:7:3 cells of TaSi2:TaN:TaSi2, with their closest rows of metal or Si atoms 17° apart and strains of up to 0.4%. These values are for the TaN's ideal Ta face. The lowest form that we found with N moved out from beneath such a face (1 N at the lower face and 1 N at the upper face, where each plane has 7 sites) is 0.32 J/m² lower in r²SCAN (3% of the two interfaces' summed works). Parting that form where it has such N takes 4.28 and 4.36 J/m² in r²SCAN, counted to bare TaN that keeps the moved N, and not to the ideal bare face, which mostly lies higher.", "r²SCAN": 4.79, "PBEsol": 4.96, "RPBE": 4.17}], "agreement": {"margin": 0.05, "all methods": {"on_each_member's_sign": {"agree": 3, "disagree": 0}, "on_each_pair's_order": {"agree": 3, "disagree": 0}}, "PBEsol against r²SCAN": {"on_each_member's_sign": {"agree": 3, "disagree": 0}, "on_each_pair's_order": {"agree": 3, "disagree": 0}, "mean_difference": 0.357, "mean_absolute_difference_as_percent_of_the_mean_size": 8.4, "mean_absolute_difference_in_changes_between_members_as_percent_of_their_mean_size": 20.3}, "RPBE against r²SCAN": {"on_each_member's_sign": {"agree": 3, "disagree": 0}, "on_each_pair's_order": {"agree": 3, "disagree": 0}, "mean_difference": -0.657, "mean_absolute_difference_as_percent_of_the_mean_size": 15.5, "mean_absolute_difference_in_changes_between_members_as_percent_of_their_mean_size": 5.4}}}]}